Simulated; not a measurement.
{"formula": "Rb2CoAgH6", "space_group": "P-3m1", "property": "band gap under pressure", "method": {"name": "r²SCAN, from cells of slightly less and more volume with the shape and atoms relaxed, at 0 K", "program": "dft", "known_error": "In our tests of r²SCAN on nine mostly stiff crystals without moments, the gap's dE/d ln V was on average 1.0 eV from the measured one and its dE/dP 7 meV per GPa, though a soft crystal's error per GPa can be many times that."}, "notes": ["The remaining notes are on the crystal's structure and ground state.", "The gap in r²SCAN is typically 20 to 30% too narrow, by our tests."], "values": {"gap_slope_with_pressure_meV_per_GPa": 48.8, "gap_slope_with_log_volume_eV": -1.09, "least_direct_gap_slope_with_log_volume_eV": -1.39, "hydrostatic_bulk_modulus_GPa": 22.3}, "structure": {"cell": {"a": 5.869, "c": 5.076}, "sites": [["Rb", "2d", "1/3", "2/3", 0.2366], ["Co", "1a", 0, 0, 0], ["Ag", "1b", 0, 0, 0.5], ["H", "6i", 0.1277, 0.8723, 0.8298]], "relaxed_in": "r²SCAN", "starting_structure": "a guess, made by putting other elements into another crystal's structure, and relaxing or resizing it with learned potentials"}, "ground_state": {"method": "r²SCAN", "program": "dft", "energy_above_hull_meV_per_atom": 0, "band_gap_eV": 2.27, "magnetic_order": "none"}, "notes_on_the_results": {"notes": ["With 2% less and more volume (steps of 0.02 in ln V), and the shape and atoms relaxed, the pressure changes by +0.47 and −0.42 GPa, which is a bulk modulus of 22.3 GPa. Each 1% of volume changes a by 0.42% and c by 0.16%.", "The r²SCAN gap changes by +22 meV when squeezed and by −21 meV when stretched, so dE/d ln V is −1.09 eV and dE/dP is 48.8 meV per GPa.", "The least direct gap changes by +28 meV when squeezed and by −27 meV when stretched, so its dE/d ln V is −1.39 eV and its dE/dP is 62.3 meV per GPa."]}, "run_times": {"this_property": ["r²SCAN relaxation in a fixed cell, 5 runs (10 atoms, 384 k-points): from 4 s (3 steps) to 17 s (4 steps) on 16 vCPUs, summing to 54 s.", "r²SCAN single point with band energies, 3 runs (10 atoms, 80 k-points, bands at 50 k-points): 12 s each on 4 vCPUs (Intel Xeon), summing to 36 s.", "Together these used 17 vCPU-minutes."]}}